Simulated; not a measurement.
{"formula": "InGaCr2O6", "space_group": "R3", "property": "magnetocrystalline anisotropy and orbital moments", "method": {"name": "r²SCAN with spin–orbit coupling, in the projected form, by second variation, without the spins' canting", "program": "dft", "known_error": "On insulators with first-row d³ or high-spin d⁵ ions in our tests, it missed the measured anisotropy by up to 0.35 meV per magnetic atom. On eight of those in the DFT code, second variation missed by up to 0.13 meV, which was half of that crystal's measured value, and gave the wrong sign for one with a tiny anisotropy. r²SCAN has no unique form for spins that can tilt. On 60 random magnets with small cells, in the DFT code but with older PAW data and coarser k-meshes, the spin–orbit part in its multicollinear form, which we trust less, differed from the projected form's by a median of 21%, and had the other sign for 6."}, "notes": ["The anisotropy is for 0 K, and includes the dipolar energy. We haven't tested the orbital moments against measurements.", "An element's sites are numbered as they come in the structure.", "The remaining notes are on the crystal's structure and ground state.", "In our tests on oxides, the gap in r²SCAN with a U missed measured ones by 0.5 eV on average, and was about as often too wide as too narrow.", "r²SCAN+U can choose the wrong magnetic order, or give one to a crystal that really has none."], "caution": "Some of these results are doubtful; see the notes after them.", "values": {"anisotropy_constant_MJ_per_m3": 0.018, "anisotropy_energy_meV_per_magnetic_atom": 0.0059, "easy_axis": "c", "direction_is_clear_of_the_known_error": false, "spin_magnetisation_T": 0.67, "orbital_moments_μB": {"spins along c": {"Cr1": -0.023, "Cr2": -0.024}, "spins along a": {"Cr1": -0.023, "Cr2": -0.023}}}, "structure": {"cell": {"a": 5.128, "c": 13.698}, "sites": [["In", "3a", 0, 0, 0], ["Ga", "3a", 0, 0, 0.4921], ["Cr", "3a", 0, 0, 0.2863], ["Cr", "3a", 0, 0, 0.7895], ["O", "9b", 0.0066, 0.3151, 0.8813], ["O", "9b", 0.0314, 0.7266, 0.3865]], "relaxed_in": "r²SCAN+U (U = 1 eV on Cr)", "starting_structure": "a calculated one from the Alexandria database"}, "ground_state": {"method": "r²SCAN+U", "program": "dft", "energy_above_hull_meV_per_atom": 45, "magnetic_order": "ferromagnetic"}, "notes_on_the_results": {"notes": ["Spin–orbit coupling is added to the collinear state by second variation. In r²SCAN the spin moments within atomic spheres are Cr1 2.46, Cr2 2.42 μB. This calculation leaves out the U, so its moments and gap differ from the ground state's. Without spin–orbit coupling, and on a rough k-mesh, the gap is about 2.5 eV.", "The easy axis comes out as c. Spins at right angles to it, along a, cost 0.0059 meV per magnetic atom more, so K = 0.0183 MJ/m³. K is less than semilocal functionals usually miss by in an insulator, so which direction is easier isn't settled.", "In meV per magnetic atom, the energy along a less that along c is made of +0.0046 from spin–orbit coupling in second variation and +0.0013 from the dipolar fields between the atoms (without a sample's shape). Half the change in each element's spin–orbit energy is In −0.0006, Ga −0.0002, Cr +0.0048, O +0.0007. That splits what two elements cause together equally between them, and would add up to the first part if second order were exact.", "Orbital moments are means over a site's atoms, projected on orthogonalised (Löwdin) atomic orbitals, in second variation, and positive where parallel to the atom's spin.", "The anisotropy field 2|K|/M would be 0.068 T and the hardness 0.23, but no field, magnetic hardness or energy product is given as a value, since K's sign isn't settled.", "The dipolar part is summed over the spin density of the run without spin–orbit coupling. It leaves out each atom's field on itself, taking an atom to be all the points that lie nearest to it. With touching spheres as the atoms, it would be +0.0026 meV per magnetic atom, in place of +0.0013.", "In its projected form, r²SCAN sees the spin density only along the direction that is being tested, so a tilt of the spins away from that direction has no exchange field. Symmetry lets the spins cant when they lie along some of these directions. The projected form leaves out the energy of that canting, which can exceed the whole anisotropy, and reverse its sign. Second variation in the multicollinear form, which includes canting but can also give an ion a false anisotropy, above all one of spin ½, would make the whole energy along a less that along c −0.0096 meV per magnetic atom, in place of +0.0059, and a the easiest direction.", "The finest k-mesh has 784 points, with a smearing of 0.05 eV. The directions are compared by their free energies at that smearing. The PAW data and the cutoff, of 594 eV, are the defaults of the DFT code."]}, "run_times": {"this_property": ["r²SCAN single point (10 atoms, 98 k-points, spin-polarised): 34 s on 4 vCPUs (Intel Xeon).", "NumPy and SciPy, dipolar sum over the spin density: 9 s on 4 vCPUs (Intel Xeon).", "r²SCAN single point with force-theorem magnetic anisotropy, continued from the converged state, 3 runs (10 atoms, 98 k-points, spin-polarised): from 64 s to 5.5 min (784-point k-mesh for the non-self-consistent bands) on 4 vCPUs (Intel Xeon), summing to 10 min.", "Together these used 44 vCPU-minutes."]}}